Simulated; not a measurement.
{"material": "amorphous SiO₂/largely crystalline HfO₂ with an oxide layer of 50% La and 50% Pa", "family": "dipole layers between amorphous silica and largely crystalline hafnia", "design": {"dopant": "La", "codopant": "Pa", "share": 50}, "added_cations_1e14_per_cm2": {"La": 3.63, "Pa": 3.63}, "method": "Learned potentials made this structure. NEP89 quenched the two films, and PET-MAD relaxed them, and then, with every mass set to 25 u, melted the middle of the stack at 5000 K, held it at 3200 K for 4.5 ps, cooled it to 1400 K in 9 ps and then to 100 K, and relaxed it. r²SCAN at 500 eV (PAW, Γ point, dipole correction) then relaxed it for up to 12 steps, towards 0.12 eV/Å. Atoms tagged 0 stayed where the potentials put them, and those tagged 2 moved as one body. The undoped stacks' and crystalline oxides' values were calculated beforehand in the DFT code, with the same PAW files. A threshold shift is the vacuum step of a blank, which is the same stack with a layer of HfO₂, less this stack's.", "check_against_measurements": "This method missed its check: for six elements, differences between mean shifts were 0.32 V off, where 0.25 was allowed and predicting no change gives 0.44. That supports a large change's direction, and not its size. The other quantities are unchecked. No measured shift was compared for Pa.", "limits": "There is no silicon channel, gate metal or fixed charge, and the layer was put at the interface by hand. The potentials have no explicit long-range electrostatics. PET-MAD's energies favour large dipoles more than r²SCAN's do, so it probably exaggerates differences between layers. The slab's free faces can set its gap. The melt's height is fixed by an assumed volume for each oxide, which the added thickness mostly repeats.", "note": "This is one small glass. Its step scatters from glass to glass by 0.6 to 1.2 V, depending on the layer, so only the mean of many is a prediction. A state's shares are as the DFT code divides it among the atoms, and another division would give other shares.", "zero_of_the_shifts": "The blank only adds HfO₂ to HfO₂, which should shift nothing, yet its vacuum step lies 0.26 ± 0.05 V from that of the stack with no layer, for an unknown cause. So the zero of these shifts is unsure by about that much, and those from the blank were mostly more negative than the measured ones.", "threshold_shift_of_all_cells_V": {"mean": -0.387, "standard_error": 0.07, "cells": 128, "mean_from_the_stack_with_no_layer": -0.122}, "r2SCAN": {"vacuum_step_hafnia_less_silica_eV": -2.652, "slab_gap_eV": 3.039, "highest_filled_state_shares": {"O": 0.94, "Si": 0.03, "Hf": 0.0, "Pa": 0.0, "La": 0.02}, "lowest_empty_state_shares": {"O": 0.15, "Si": 0.0, "Hf": 0.03, "Pa": 0.82, "La": 0.01}, "threshold_shift_V": 1.059, "largest_force_left_eV_per_angstrom": 2.068, "dopants": {"La": {"effective_coordination_number": 5.72, "oxygen_bond_angstrom": 2.418, "share_of_its_oxygens_on_Si": 0.4, "share_of_its_oxygens_on_Hf": 0.55}, "Pa": {"effective_coordination_number": 4.89, "oxygen_bond_angstrom": 2.136, "share_of_its_oxygens_on_Si": 0.3, "share_of_its_oxygens_on_Hf": 0.6}}, "Si_O_Si_bridges": 41, "oxygens_on_one_Si": 14, "O_O_bonds": 0}, "structure_from_the_learned_potentials": {"cell_angstrom": [10.5, 10.5, 29.0], "elements": "O O O Si O Si O Si O O O Si Si O Si O Si O O Si O O O Si Si O O O Si Si O Si O Si O Si O Si O Si O O Si O Si O O O O Si O O O O O O O O O O Si O Si O Si O O O O O Si O O O O O Hf O Hf Hf Hf Hf O O O O Hf O O Hf O O Hf O O Hf O O Hf O O O Hf O O O O Hf O Hf Hf O O O Hf O Hf O Hf O Hf O O Hf O O O O O O O O O O Hf Hf O Hf O Hf O O Hf O O Pa O Pa O La O O La O O Pa Pa O O La O O O O O O O La", "tags": "000101100101110000010110110111000110101010011011010010101100001101010001111121112211212122222212221121112121221222111212111222212112112122122112111111111111111111111111", "positions_angstrom": [[5.747, 2.725, 7.431], [1.735, 3.892, 5.462], [0.318, 4.396, 7.609], [6.175, 3.199, 8.933], [6.294, 5.914, 7.291], [3.634, 4.604, 10.267], [2.509, 4.836, 9.147], [0.259, 4.372, 5.981], [9.318, 0.576, 5.2], [0.854, 1.637, 14.059], [5.131, 6.697, 5.195], [9.921, 9.998, 10.769], [0.888, 4.996, 9.019], [2.687, 1.104, 12.23], [8.843, 1.992, 5.861], [10.344, 5.91, 5.578], [7.461, 5.685, 8.393], [9.013, 8.357, 5.84], [1.593, 8.544, 7.564], [7.888, 5.77, 11.46], [6.5, 4.325, 5.24], [5.512, 8.739, 9.653], [0.202, 0.035, 12.122], [5.953, 2.95, 5.842], [1.397, 8.09, 9.116], [7.009, 6.708, 12.491], [3.918, 0.04, 8.427], [0.131, 4.168, 10.149], [1.611, 3.153, 14.406], [4.166, 8.917, 8.796], [9.634, 3.344, 5.371], [9.035, 6.769, 6.042], [1.346, 0.962, 8.233], [3.55, 2.489, 12.375], [7.696, 1.692, 12.516], [6.416, 5.857, 5.661], [0.404, 9.026, 9.964], [2.049, 9.017, 6.082], [6.528, 2.035, 9.99], [10.226, 0.905, 8.264], [7.484, 6.357, 9.923], [4.352, 7.884, 7.534], [3.193, 3.701, 6.19], [0.75, 6.618, 9.105], [3.354, 6.864, 12.362], [0.735, 9.336, 5.224], [2.912, 8.343, 9.672], [3.987, 5.891, 11.198], [9.304, 1.963, 7.43], [6.372, 1.68, 11.579], [8.743, 6.346, 7.615], [9.842, 10.011, 7.537], [3.108, 3.102, 13.818], [4.4, 3.028, 5.277], [9.41, 5.928, 12.04], [3.531, 5.275, 6.671], [4.992, 4.125, 9.538], [3.003, 3.429, 11.194], [7.236, 1.981, 5.526], [2.794, 10.474, 6.189], [9.833, 9.723, 5.937], [7.792, 6.409, 5.087], [1.476, 0.403, 13.058], [8.084, 5.553, 16.037], [3.943, 6.858, 6.297], [9.771, 0.876, 9.84], [7.516, 4.09, 8.71], [1.67, 2.919, 16.007], [2.828, 7.73, 5.484], [3.059, 2.506, 7.312], [2.815, 0.906, 7.542], [5.795, 0.165, 11.604], [3.846, 10.152, 17.116], [2.124, 8.023, 20.236], [7.137, 7.85, 18.038], [0.423, 2.399, 18.101], [0.379, 5.604, 23.483], [3.983, 7.926, 18.25], [0.427, 1.388, 19.822], [2.288, 9.237, 18.136], [2.13, 8.269, 22.378], [7.378, 5.605, 23.483], [2.236, 0.263, 19.522], [3.126, 5.992, 13.774], [7.38, 6.857, 21.899], [2.31, 5.495, 19.434], [9.128, 8.268, 22.381], [9.149, 2.616, 20.247], [7.377, 4.133, 22.095], [5.626, 3.018, 22.385], [0.378, 9.384, 22.095], [9.127, 4.457, 23.91], [7.38, 0.353, 23.489], [7.376, 1.607, 21.907], [3.758, 3.068, 18.317], [0.378, 0.352, 23.489], [5.633, 9.706, 23.91], [2.128, 4.455, 23.912], [3.808, 1.655, 19.78], [7.572, 5.101, 18.797], [7.381, 9.386, 22.092], [5.643, 8.1, 20.252], [7.219, 6.805, 19.742], [9.145, 7.511, 20.077], [5.623, 1.649, 23.861], [0.89, 10.337, 17.19], [2.127, 6.897, 23.85], [8.783, 4.289, 17.346], [5.628, 6.9, 23.853], [3.877, 5.605, 23.481], [5.607, 9.295, 18.05], [3.875, 4.132, 22.093], [9.126, 9.704, 23.913], [9.13, 1.647, 23.861], [1.833, 3.998, 18.021], [9.414, 0.114, 19.488], [3.662, 6.077, 15.721], [2.126, 1.645, 23.864], [0.134, 1.458, 16.207], [5.626, 4.459, 23.907], [3.837, 6.786, 19.848], [5.622, 2.771, 20.209], [5.382, 5.535, 19.838], [2.126, 3.015, 22.388], [0.378, 6.856, 21.898], [3.879, 6.858, 21.897], [2.131, 9.703, 23.908], [9.234, 7.834, 15.096], [9.131, 6.898, 23.855], [5.284, 0.295, 19.445], [2.094, 5.322, 16.615], [0.378, 1.605, 21.906], [2.037, 2.767, 20.273], [4.866, 0.593, 14.427], [9.126, 3.017, 22.386], [5.658, 4.12, 18.437], [3.875, 1.606, 21.906], [5.631, 8.269, 22.378], [9.222, 2.852, 16.033], [3.88, 0.352, 23.488], [3.883, 9.385, 22.094], [5.331, 7.04, 14.917], [0.513, 6.663, 19.642], [0.378, 4.132, 22.096], [7.048, 9.14, 13.635], [6.423, 8.698, 11.581], [0.626, 4.214, 13.734], [4.066, 9.401, 14.918], [9.172, 0.156, 15.747], [7.239, 0.75, 14.742], [4.984, 5.124, 16.905], [2.898, 7.939, 15.865], [0.456, 6.616, 13.59], [4.361, 8.145, 12.613], [7.596, 4.205, 11.532], [7.31, 7.326, 14.956], [7.494, 1.355, 19.545], [5.149, 2.509, 12.286], [2.007, 9.767, 14.028], [9.598, 3.257, 11.834], [8.505, 9.331, 11.096], [0.713, 7.87, 18.112], [7.316, 0.063, 17.945], [10.424, 5.055, 18.408], [6.117, 9.256, 16.049], [7.195, 2.845, 17.886], [1.835, 7.282, 12.035], [9.248, 9.076, 17.488]]}, "structure_after_r2SCAN": {"cell_angstrom": [10.5, 10.5, 29.0], "elements": "O O O Si O Si O Si O O O Si Si O Si O Si O O Si O O O Si Si O O O Si Si O Si O Si O Si O Si O Si O O Si O Si O O O O Si O O O O O O O O O O Si O Si O Si O O O O O Si O O O O O Hf O Hf Hf Hf Hf O O O O Hf O O Hf O O Hf O O Hf O O Hf O O O Hf O O O O Hf O Hf Hf O O O Hf O Hf O Hf O Hf O O Hf O O O O O O O O O O Hf Hf O Hf O Hf O O Hf O O Pa O Pa O La O O La O O Pa Pa O O La O O O O O O O La", "tags": "000101100101110000010110110111000110101010011011010010101100001101010001111121112211212122222212221121112121221222111212111222212112112122122112111111111111111111111111", "positions_angstrom": [[5.747, 2.725, 7.431], [1.735, 3.892, 5.462], [0.318, 4.396, 7.609], [6.154, 3.229, 8.922], [6.294, 5.914, 7.291], [3.617, 4.6, 10.191], [2.512, 4.785, 9.059], [0.259, 4.372, 5.981], [9.318, 0.576, 5.2], [0.671, 1.862, 13.398], [5.131, 6.697, 5.195], [9.878, 9.928, 10.68], [0.894, 4.953, 9.016], [2.785, 1.014, 12.164], [8.843, 1.992, 5.861], [10.344, 5.91, 5.578], [7.461, 5.685, 8.393], [9.013, 8.357, 5.84], [1.593, 8.544, 7.564], [7.705, 5.683, 11.372], [6.5, 4.325, 5.24], [5.484, 8.77, 9.638], [0.266, -0.24, 12.023], [5.953, 2.95, 5.842], [1.38, 8.053, 9.094], [6.786, 6.597, 12.362], [3.918, 0.04, 8.427], [0.187, 4.135, 10.185], [1.47, 3.156, 14.168], [4.134, 8.925, 8.773], [9.634, 3.344, 5.371], [9.035, 6.769, 6.042], [1.346, 0.962, 8.233], [3.56, 2.472, 12.289], [7.693, 1.662, 12.444], [6.416, 5.857, 5.661], [0.281, 8.958, 9.813], [2.049, 9.017, 6.082], [6.408, 2.006, 9.953], [10.226, 0.905, 8.264], [7.394, 6.381, 9.886], [4.352, 7.884, 7.534], [3.193, 3.701, 6.19], [0.773, 6.572, 9.108], [3.124, 6.927, 12.249], [0.735, 9.336, 5.224], [2.885, 8.357, 9.665], [3.799, 5.887, 11.177], [9.304, 1.963, 7.43], [6.339, 1.673, 11.55], [8.743, 6.346, 7.615], [9.842, 10.011, 7.537], [2.992, 3.199, 13.62], [4.4, 3.028, 5.277], [9.211, 5.839, 11.964], [3.531, 5.275, 6.671], [5.023, 4.23, 9.509], [3.083, 3.314, 11.02], [7.236, 1.981, 5.526], [2.794, 10.474, 6.189], [9.833, 9.723, 5.937], [7.792, 6.409, 5.087], [1.406, 0.539, 12.848], [7.941, 4.834, 15.406], [3.943, 6.858, 6.297], [9.764, 0.858, 9.844], [7.516, 4.09, 8.71], [1.57, 2.444, 15.606], [2.828, 7.73, 5.484], [3.059, 2.506, 7.312], [2.815, 0.906, 7.542], [5.775, 0.147, 11.652], [3.771, 9.908, 17.322], [2.071, 7.348, 19.483], [6.997, 7.142, 17.331], [0.117, 1.856, 17.471], [0.268, 4.942, 22.718], [3.84, 7.179, 17.513], [0.339, 0.613, 19.047], [2.117, 8.597, 17.701], [2.019, 7.606, 21.613], [7.266, 4.943, 22.718], [2.089, -0.489, 19.266], [2.738, 6.11, 13.651], [7.268, 6.195, 21.134], [2.14, 4.78, 18.974], [9.017, 7.606, 21.616], [9.012, 2.03, 19.522], [7.265, 3.471, 21.33], [5.514, 2.355, 21.62], [0.266, 8.721, 21.33], [9.015, 3.795, 23.145], [7.268, -0.31, 22.724], [7.265, 0.944, 21.142], [3.697, 2.35, 17.608], [0.267, -0.311, 22.724], [5.521, 9.043, 23.145], [2.017, 3.792, 23.148], [3.739, 0.768, 18.939], [7.488, 4.32, 18.131], [7.27, 8.724, 21.327], [5.513, 7.377, 19.488], [7.117, 6.022, 19.007], [9.009, 6.832, 19.32], [5.512, 0.987, 23.096], [0.671, 9.94, 17.165], [2.015, 6.235, 23.086], [8.721, 3.59, 16.629], [5.517, 6.238, 23.088], [3.766, 4.942, 22.716], [5.516, 8.68, 17.72], [3.763, 3.469, 21.328], [9.015, 9.041, 23.148], [9.018, 0.985, 23.096], [1.707, 3.268, 17.562], [9.156, -0.519, 19.051], [3.462, 6.007, 15.589], [2.014, 0.982, 23.099], [0.187, 0.818, 15.627], [5.514, 3.797, 23.142], [3.73, 5.974, 19.119], [5.55, 2.109, 19.429], [5.307, 4.802, 19.184], [2.015, 2.352, 21.623], [0.266, 6.194, 21.133], [3.767, 6.195, 21.132], [2.019, 9.04, 23.143], [8.936, 7.344, 14.899], [9.019, 6.236, 23.09], [5.463, -0.395, 19.206], [2.109, 4.777, 16.28], [0.266, 0.942, 21.141], [1.923, 2.081, 19.432], [4.842, 0.58, 14.53], [9.015, 2.354, 21.622], [5.531, 3.419, 17.671], [3.764, 0.943, 21.141], [5.52, 7.606, 21.614], [9.207, 2.198, 15.245], [3.769, -0.31, 22.723], [3.771, 8.722, 21.329], [5.133, 6.511, 14.458], [0.371, 5.962, 18.928], [0.267, 3.469, 21.331], [6.86, 8.927, 13.542], [6.388, 8.677, 11.513], [0.46, 4.304, 13.769], [3.933, 9.376, 14.559], [9.209, -0.451, 15.289], [7.289, 0.656, 14.632], [4.804, 4.751, 16.456], [2.65, 8.033, 15.585], [0.28, 6.623, 13.428], [4.157, 8.2, 12.542], [7.399, 4.132, 11.436], [7.028, 6.797, 14.702], [7.389, 0.801, 18.893], [5.154, 2.485, 12.336], [1.719, 10.278, 14.199], [9.489, 3.294, 11.854], [8.456, 9.322, 11.08], [0.586, 7.223, 17.444], [7.161, -0.61, 17.328], [10.306, 4.441, 17.752], [5.592, 8.679, 15.716], [7.038, 2.153, 16.953], [1.659, 7.486, 11.888], [9.124, 8.488, 17.064]]}, "run_times": ["melt and quench of 2 cells with the learned potential PET-MAD, 64 runs (168 atoms): 1,933 to 6,230 s each on 4 vCPUs (AMD EPYC, Intel Xeon).", "r²SCAN relaxation, 128 runs (168 atoms): 371 to 2,107 s each on 16 vCPUs (AMD EPYC, Intel Xeon).", "HSE06 single point, 4 runs (168 atoms): 621 to 896 s each on 16 vCPUs (AMD EPYC, Intel Xeon)."]}